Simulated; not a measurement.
{"material": "rutile TiO₂ with 1 Pb for Ti and 1 O vacancy in 8 formula units, in the lowest arrangement found, stress-free", "wanted": "its energy against competing phases", "series": ["rutile TiO₂ with 1 M for Ti and 1 O vacancy in 8 formula units, in the lowest arrangement found, stress-free: M changes", "rutile TiO₂ with n times 1 Pb for Ti and 1 O vacancy, in the lowest arrangement found, stress-free: the share changes", "rutile TiO₂ with 1 Pb for Ti in 8 formula units, made neutral, in the lowest arrangement found, stress-free: what makes it neutral changes"], "method": "Plane-wave PAW DFT in VASP 6.6.1 (a patched build, r10 and r13), at 0 K and without spin, in a neutral periodic cell, Ti₇PbO₁₅. It has a cutoff of 600 eV, mostly the GW potentials, a correction for Pulay stress, and 16 k-points, moved a quarter of a step off Γ. The learned potential PET-MAD relaxed all 5 distinct arrangements of the added and missing atoms. It then searched for distortions from 184 shaken starts, and PBEsol relaxed its lowest 3 minima and went on from the lowest. The arrangements had two searches, of which the second and longer favoured symmetric ones, and replaced the first only if PBEsol put it 3 meV per formula unit lower. Each functional relaxed the atoms and the lattice itself, and went on downhill wherever a vibration at Γ was unstable, alone or with a strain, whose stiffness was taken from the learned potential. So only distortions with this cell's period were tried. Each other phase has its own search and relaxations, in a cell and on a k-mesh of its own. The α-PbO₂-type and brookite cells had no test of their vibrations in DFT. For the brookite cell, each functional relaxed PBEsol's lowest form and at least one other, which PBEsol put within 20 meV per formula unit of its lowest, or within 5 meV for each 1% less volume, and which was over 2% denser or the first search's lowest. Each kept its own lowest that was still that phase. In r²SCAN+rVV10 and the LDA the kept form came from a start that PBEsol had put higher. The other functionals then relaxed each such form too, and took it if it was lower and still that phase. PBEsol had put 2 other forms of the anatase cell, with up to 7.8% less volume, within 19 meV per formula unit of its own, so r²SCAN+rVV10 and the LDA then relaxed them too. Since the functionals then had different forms of the anatase cell, r²SCAN+rVV10, PBEsol and the LDA each relaxed another functional's form too. That gave no minimum of this phase over 0.5 meV per formula unit below the one that each functional already had, which may be such a form itself. Each functional's values are for the lowest minimum of this phase that it reached, to within 0.5 meV per formula unit, and any force constants that it takes from PBEsol are for PBEsol's own relaxation of that form or of its start. Since the functionals then had different forms of the α-PbO₂-type cell, r²SCAN+rVV10, PBEsol and the LDA each relaxed another functional's form too. That gave no minimum of this phase over 0.5 meV per formula unit below the one that each functional already had, which may be such a form itself. HSE06's energies are for the r²SCAN+rVV10 structures, as PBEsol's on a fine k-mesh plus the hybrid's change from it on a coarse one. For the anatase and brookite cells it has the lower of two: on the form that r²SCAN+rVV10 kept, and on that functional's relaxation of the one that PBEsol had chosen.", "definitions": "A formula unit is that of the undoped host, TiO₂, with its share of any added or missing atoms. Energies have no zero-point or thermal part, and no surfaces. A cell's framework is the bonds of the cations on Ti's sites, up to 1.3 times each one's mean length. The cell counts as its phase while it keeps most of the ideal framework's bonds, gains few others, and keeps roughly its shape, so it may be tilted, distorted, or rebuilt around a dopant. Coordinations are Hoppe's effective ones.", "known_errors": ["Against measurements, where the first method is judged by marks that were set beforehand.", "The enthalpy from undoped rutile to anatase, brookite and α-PbO₂-type TiO₂, in r²SCAN+rVV10, PBEsol, the LDA and HSE06: 3 changes are off by 169%, 287%, 240% and 305% of their mean size (mark 50%); the sign is right in 0, 0, 0 and 0 of 3 (mark 100%). That misses.", "Every method here puts undoped anatase, brookite and α-PbO₂-type TiO₂ below rutile, though all three are measured to lie above it.", "In four cases, finer k-meshes moved these energies by up to 1.5 meV per formula unit (6% of that difference), and HSE06's by up to 4 meV (1% of that one).", "A doped cell is one arrangement, and not an average over them. So the arrangement, and the cell's shape, can decide the sign of a change, and of a trend with the share.", "The learned potential slightly favours polar forms. Of the first 135 cells that were searched again from another seed, two ended lower, by 1 and 4 meV per formula unit. "], "doubts": ["Some of these results are doubtful; see the notes after them."], "the anatase phase's energy over the rutile one's, in meV per formula unit": {"r²SCAN+rVV10": 2.8, "PBEsol": -42.7, "LDA": -6.5, "HSE06": -80.2, "methods_agree_on_the_sign": "no"}, "the α-PbO₂-type phase's energy over the rutile one's, in meV per formula unit": {"r²SCAN+rVV10": -65.3, "PBEsol": -57.4, "LDA": -62.1, "HSE06": -55.0, "methods_agree_on_the_sign": "yes"}, "the brookite phase's energy over the rutile one's, in meV per formula unit": {"r²SCAN+rVV10": -11.4, "PBEsol": -29.6, "LDA": -21.9, "HSE06": -36.5, "methods_agree_on_the_sign": "yes"}, "changes": {"from": "rutile TiO₂, stress-free", "the anatase phase's energy over the rutile one's, in meV per formula unit": {"r²SCAN+rVV10": 7.1, "PBEsol": 20.1, "LDA": 28.1, "HSE06": 11.1, "methods_agree_on_the_sign": "yes"}, "the α-PbO₂-type phase's energy over the rutile one's, in meV per formula unit": {"r²SCAN+rVV10": -38.7, "PBEsol": -35.0, "LDA": -33.6, "HSE06": -48.8, "methods_agree_on_the_sign": "yes"}, "the brookite phase's energy over the rutile one's, in meV per formula unit": {"r²SCAN+rVV10": 4.3, "PBEsol": 11.7, "LDA": 9.5, "HSE06": 4.3, "methods_agree_on_the_sign": "yes"}}, "each_phase_in_r²SCAN+rVV10": {"rutile": {"space_group": "Cm", "a_b_c_A": [4.668, 4.668, 2.975], "volume_per_formula_unit_A3": 32.37, "mean_bond_A_and_coordination": {"Pb": [2.316, 4.3], "Ti": [1.925, 5.2]}, "framework's_bonds": {"ideal": 45, "lost": 0, "new": 2}, "largest_shift_from_an_ideal_site_A": 1.01, "HSE06_gap_eV": 3.57}, "anatase": {"space_group": "P1", "a_b_c_A": [3.558, 3.776, 10.55], "volume_per_formula_unit_A3": 34.62, "mean_bond_A_and_coordination": {"Ti": [1.902, 4.9], "Pb": [2.5, 5.8]}, "framework's_bonds": {"ideal": 45, "lost": 3, "new": 5}, "largest_shift_from_an_ideal_site_A": 1.73, "HSE06_gap_eV": 3.8}, "α-PbO₂-type": {"space_group": "P1", "a_b_c_A": [4.654, 5.472, 5.044], "volume_per_formula_unit_A3": 32.05, "mean_bond_A_and_coordination": {"Pb": [2.506, 6.1], "Ti": [1.914, 5.0]}, "framework's_bonds": {"ideal": 45, "lost": 2, "new": 6}, "largest_shift_from_an_ideal_site_A": 1.17, "HSE06_gap_eV": 3.92}, "brookite": {"space_group": "P1", "a_b_c_A": [9.468, 5.314, 5.171], "volume_per_formula_unit_A3": 32.5, "mean_bond_A_and_coordination": {"Pb": [2.501, 5.9], "Ti": [1.917, 5.1]}, "framework's_bonds": {"ideal": 45, "lost": 1, "new": 5}, "largest_shift_from_an_ideal_site_A": 0.88, "HSE06_gap_eV": 3.73}}, "notes_on_the_results": {"doubts": ["The rutile cell is partly rebuilt, since its framework has 2 bonds that the ideal phase lacks.", "The anatase cell ends in a different form in each functional, so their values are for different structures, in which some distances differ by about 0.9 Å or more, even at one volume.", "The anatase cell is partly rebuilt, since in r²SCAN+rVV10 its framework has 5 bonds that the ideal phase lacks.", "The anatase cell is partly rebuilt, since in PBEsol its framework has 2 bonds that the ideal phase lacks.", "The anatase cell is partly rebuilt, since in the LDA its framework has 7 bonds that the ideal phase lacks.", "The anatase cell is at the edge of what counts as that phase, since in the LDA its bonds or its shape have changed by more than the search itself allowed.", "The functionals end in different forms of the anatase cell, whose framework's bonds number 47 in r²SCAN+rVV10, 45 in PBEsol and 49 in the LDA.", "The α-PbO₂-type cell ends in another form in PBEsol than in the LDA, so their values are for different structures, in which some distances differ by about 0.5 Å or more, even at one volume.", "The α-PbO₂-type cell is partly rebuilt, since in r²SCAN+rVV10 and the LDA its framework has 6 bonds that the ideal phase lacks.", "The α-PbO₂-type cell is partly rebuilt, since in PBEsol its framework has 7 bonds that the ideal phase lacks.", "The α-PbO₂-type cell is at the edge of what counts as that phase, since in r²SCAN+rVV10, PBEsol and the LDA its bonds or its shape have changed by more than the search itself allowed.", "The brookite cell ends in another form in PBEsol than in r²SCAN+rVV10 and the LDA, so their values are for different structures, in which some distances differ by about 0.5 Å or more, even at one volume.", "The brookite cell is partly rebuilt, since in r²SCAN+rVV10 and the LDA its framework has 5 bonds that the ideal phase lacks.", "The functionals end in different forms of the brookite cell, whose framework's bonds number 49 in r²SCAN+rVV10, 45 in PBEsol and 49 in the LDA.", "HSE06's energy for the anatase cell isn't for the form that r²SCAN+rVV10 kept, but for another of that functional's relaxed forms, which HSE06 puts 28 meV per formula unit lower.", "HSE06's energy for the brookite cell isn't for the form that r²SCAN+rVV10 kept, but for another of that functional's relaxed forms, which HSE06 puts 22 meV per formula unit lower."]}, "run_times": ["a search with the learned potential PET-MAD, 4 runs (23 atoms): 115 to 199 s each on 16 vCPUs (AMD EPYC, Intel Xeon).", "a search with the learned potential PET-MAD, 4 runs (23 atoms): 161 to 241 s each on 32 vCPUs (AMD EPYC).", "PBEsol relaxation in VASP, 27 runs (23 atoms): 66 to 546 s each on 16 vCPUs (AMD EPYC, Intel Xeon).", "PBEsol forces on displaced atoms in VASP, 19 runs (23 atoms): 796 to 1,970 s each on 16 vCPUs (AMD EPYC, Intel Xeon).", "r²SCAN+rVV10 relaxation in VASP, 13 runs (23 atoms): 298 to 1,034 s each on 16 vCPUs (AMD EPYC, Intel Xeon).", "PBEsol permittivity and Born charges by perturbation theory in VASP, 5 runs (23 atoms): 637 to 1,402 s each on 16 vCPUs (AMD EPYC, Intel Xeon).", "r²SCAN+rVV10 forces on displaced atoms in VASP, 10 runs (23 atoms): 579 to 1,695 s each on 16 vCPUs (AMD EPYC, Intel Xeon).", "LDA relaxation in VASP, 13 runs (23 atoms): 71 to 374 s each on 16 vCPUs (AMD EPYC, Intel Xeon).", "LDA forces on displaced atoms in VASP, 7 runs (23 atoms): 177 to 1,349 s each on 16 vCPUs (AMD EPYC, Intel Xeon).", "r²SCAN+rVV10 relaxation under constant forces in VASP, 2 runs (23 atoms): 1,292 to 1,551 s each on 16 vCPUs (AMD EPYC).", "r²SCAN+rVV10 levels on a fine mesh in VASP (23 atoms): 505 s on 16 vCPUs (AMD EPYC).", "PBEsol relaxation under constant forces in VASP, 2 runs (23 atoms): 199 to 365 s each on 16 vCPUs (AMD EPYC, Intel Xeon).", "PBEsol levels on a fine mesh in VASP, 7 runs (23 atoms): 187 to 370 s each on 16 vCPUs (AMD EPYC, Intel Xeon).", "LDA permittivity and Born charges by perturbation theory in VASP (23 atoms): 1,140 s on 16 vCPUs (AMD EPYC).", "LDA relaxation under constant forces in VASP, 2 runs (23 atoms): 195 to 241 s each on 16 vCPUs (AMD EPYC, Intel Xeon).", "LDA levels on a fine mesh in VASP (23 atoms): 235 s on 16 vCPUs (AMD EPYC).", "HSE06 single point in VASP, 6 runs (23 atoms): 458 to 752 s each on 32 vCPUs (AMD EPYC, Intel Xeon).", "dielectric-dependent hybrid single point in VASP (23 atoms): 373 s on 32 vCPUs (Intel Xeon).", "a relaxation with the learned potential PET-MAD (23 atoms): 57 s on 8 vCPUs (AMD EPYC)."]}